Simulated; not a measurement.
{"formula": "Mg2ZrPt", "space_group": "Cmcm", "property": "orbital make-up of the electronic states", "method": {"name": "r²SCAN, with Löwdin's projections of the states", "program": "our DFT code", "known_error": "In our tests on 61 crystals, our DFT code and VASP agreed within 0.05 eV on a centre and 1 point on a share nine times in ten, but another choice of orbitals often changes a share by 10 to 60% of itself, and typically moves a centre by 0.1 eV, or by 0.3 for an early metal's d and 0.7 for a metal's p."}, "notes": ["Our DFT code projects the states on free atoms' orbitals, made orthogonal by Löwdin's method, and our own script averages over energy, so counts and shares are approximate.", "A shell's centre is the mean energy of the middle 80% of its filled states, over all its element's atoms, and its marks are the means around their 10% and 90% points. Its count includes its share of the bonds, so a formally empty shell has one too.", "Energies are from the Fermi level, and states are counted down to −12 eV, or −17 for Zr 4d. A shell may have gaps between its marks, so its centre is a mean and needn't be a level. Weight in a distant band can pull a mark far out, and the centre too.", "Densities of states are of both spins, and are converged to about 5%, except beside narrow peaks and in dips. Those at the Fermi level are averaged over about 0.1 eV, so beside a steep edge they take in its tail.", "The rest of the states lies in shells that aren't named, such as most elements' outer s, or in no orbital, as between the atoms. Most metals' empty p shells aren't projected on, so their neighbours' counts and shares take in part of that weight.", "These states are calculated without spin–orbit coupling, which would split Pt 5d."], "structure": {"cell": {"a": 4.214, "b": 9.167, "c": 8.225}, "sites": [["Mg", "8f", 0, 0.1501, 0.061], ["Zr", "4c", 0, 0.4546, 0.25], ["Pt", "4c", 0, 0.7613, 0.25]], "relaxed_in": "r²SCAN", "starting_structure": "a calculated one from the Alexandria database"}, "values": {"filled_shells": {"Zr 4d": {"electrons_per_atom": 3.4, "centre_eV": -2.02, "lower_mark_eV": -4.6, "upper_mark_eV": -0.3}, "Pt 5d": {"electrons_per_atom": 9.2, "centre_eV": -3.99, "lower_mark_eV": -4.6, "upper_mark_eV": -3.0}}, "states_at_the_fermi_level_per_eV_per_atom": 0.56, "mean_states_per_eV_per_atom_in_ranges_from_the_fermi_level": {"−1.5 to 0 eV": 0.54, "−0.3 to 0 eV": 0.56, "0 to 0.3 eV": 0.56, "0 to 1.5 eV": 0.65}, "shares_at_the_fermi_level_percent": {"Zr 4d": 56, "Pt 5d": 8, "the rest": 37}, "states_at_the_fermi_level_per_eV_per_atom_of_its_element": {"Zr 4d": 1.25, "Pt 5d": 0.17}}, "ground_state": {"method": "r²SCAN", "program": "our DFT code", "energy_above_hull_meV_per_atom": 81, "magnetic_order": "none"}, "notes_on_the_results": {"notes": ["Within 1.5 eV of the Fermi level the density of states, per eV and atom and averaged over about 0.1 eV, is highest (0.91) at +1.00 eV. Within 1.5 eV of the Fermi level it is lowest (0.41) at the lower end of that range.", "The remaining notes are on the crystal's structure and ground state.", "Started from a learned potential's guess instead, DFT relaxes the crystal into another form, with space group P6_3/mmc and 19.84 Å³ per atom, which is 8 meV per atom lower, and which the energy above the hull doesn't count."]}, "run_times": {"this_property": ["Our DFT code, r²SCAN single point with density of states (8 atoms, 405 k-points, 2,312-point k-mesh for the density of states): 15 s on 16 vCPUs (AMD EPYC)."]}}